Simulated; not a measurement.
{"step": "MoO2F2* → MoOF2* + O*", "face": "Mo(321)", "about": "Part of a network of reactions for the thermal atomic layer deposition of Mo on itself. The slab was cut from the crystal at rev-vdW-DF2's lattice (a = 3.149 Å), and is 8.2 Å thick, with its lowest 45% of atoms held. It has narrow (110) terraces, between close-packed steps. In rev-vdW-DF2's tests of this slab with Cl, CO and an adatom, a finer k-mesh than the energies' moved an energy of adsorption by up to 0.02 eV (0.9%), a wider cell (where the site was the same) by 0.010 eV (0.5%), and more held layers by 0.007 eV (0.4%), where the percentages are of those energies' mean size.", "method": "Plane-wave PAW DFT in our DFT code. rev-vdW-DF2 made the structures and vibrations, from starts that learned potentials proposed, and r²SCAN+rVV10, optB88-vdW and RPBE are single points on those structures. optB88-vdW is close kin to rev-vdW-DF2, so their agreement shows little, and RPBE has no dispersion, so it binds large fragments too weakly. A star marks what is adsorbed. Each fragment is alone in its cell on a clean face, where a film that grows is crowded and rough. Energies are electronic, with no zero-point energy unless they say so. The slab is Mo66, with its lowest 30 atoms held, in a cell of 1.11 nm² by 25 Å, with a dipole correction. Its k-mesh is 2×2 shifted for structures and 3×3 for energies, which are extrapolated from a Gaussian smearing of 0.2 eV. Each energy had a search for lower electronic states. rev-vdW-DF2's also tested for a magnet, and the other methods have spin only where it found one. Wavenumbers are with the slab held still, so by the reduced mass the stretch of a bond to one of its atoms is too low, by up to about half where that atom is much the lighter. Reactants and products are each at their lowest found, and apart, from runs that aren't among those timed here. For a metal complex that any cycle doses, a whole silane, H2, O2, O3 and N2O, that is only among the forms in which it lands from the gas. Free molecules and solids were relaxed in rev-vdW-DF2 too, in cells and meshes of their own, and each method has one cutoff for them and the slab. Atoms count as bonded within 1.22 times the sum of their covalent radii plus 0.1 Å, and hollows of different stacking aren't told apart.", "search": "The learned potential PET-MAD began 18 scans and 40 guesses with the bonds half made, and refined the lowest, which it also tried at 24 other places. Another learned potential climbed from 32 copies of the lowest tops. DFT tried 2 of the lowest paths, and a lower one may exist. Moves between sites and conformers are taken to be faster than the step. One calculator jumped between all these structures, which is the likely cause of any warning on its trajectory's energy.", "known_errors": ["Against 15 barriers of small molecules on Ru, Rh, Ir and NiAl, derived from measurements (three are those of functionals that match molecular beams, one of them RPBE), the mean absolute error was 0.41 eV (46% of the mean size) in rev-vdW-DF2, 0.50 (55%) in r²SCAN+rVV10, 0.35 (39%) in optB88-vdW and 0.16 (18%) in RPBE. On average rev-vdW-DF2 put the 7 from the gas 0.56 eV (77%) too low, the 5 splittings on the surface 0.29 eV (31%) too low and the 3 recombinations 0.28 eV (22%) too high. In rev-vdW-DF2, 29 differences between them of over 0.2 eV (0.87 on average) were 58% off, and 86% had the right sign. So rev-vdW-DF2 missed our pass mark (0.2 eV and 25%, with differences under 50% off and 85% right in sign). RPBE met it. Trends between faces are barely tested. No measured case had a halogen, a precursor or a large ligand, or was on Mo or a silicide.", "In all 26 whole reactions that were checked against tabulated enthalpies (of metal halides, carbonyls and RuO₄), all four methods put the way from the gaseous precursor to the film too far uphill, by a mean 1.6 to 1.9 eV a molecule (47% to 57% of the mean size). Their spread doesn't show this error, and how it's shared among the steps is unknown.", "A random 162 steps were searched again on PET-MAD alone, about three times as hard and from another seed. In rev-vdW-DF2 its top was over 0.1 eV lower (about 14% of a typical barrier) in 24, and that much higher in 11. Only 10 of the lower ones were converged saddles that lead to the products, and those were at most 0.5 eV lower.", "As a test of the program alone, VASP made r²SCAN+rVV10 single points on the same structures for 1099 steps of smaller fragments without spin. Its barriers differed from our DFT code's by a mean 0.004 eV (0.6% of their mean size), and by at most 0.03."], "outcome": "The top is a saddle that was converged on DFT's forces, with a negative curvature along its mode. DFT relaxations from its two sides gave the structures before and after it. Those could stop at 0.05 eV/Å, so either may be a shelf and no true minimum.", "top_above_the_reactants_eV": {"rev-vdW-DF2": 0.4, "r²SCAN+rVV10": 0.42, "optB88-vdW": 0.37, "RPBE": 0.2, "range": "0.22 eV, 63% of their mean size (0.05 eV without RPBE)"}, "top_above_the_free_molecule_eV": {"rev-vdW-DF2": -4.79, "r²SCAN+rVV10": -5.45, "optB88-vdW": -4.79, "RPBE": -3.17, "range": "2.28 eV, 50% of their mean size (0.66 eV without RPBE)", "signs": "agree"}, "reaction_energy_eV": {"rev-vdW-DF2": -0.29, "r²SCAN+rVV10": -0.28, "optB88-vdW": -0.31, "RPBE": -0.4, "range": "0.12 eV, 37% of their mean size (0.03 eV without RPBE)", "signs": "agree"}, "rates": {"about": "By transition-state theory, at kT/h over the highest in free energy of the top and the two sides, with no tunnelling, diffusion or count of equivalent paths. Where two fragments meet, a constant is per site, and is to be multiplied by both coverages. The adsorbate's atoms vibrate harmonically on a rigid slab, with imaginary modes and those under 50 cm⁻¹ raised to that, which understates the entropy of what is loosely bound.", "°C": [200, 300, 400], "forward": {"rev-vdW-DF2_zero_point_change_to_the_top_eV": -0.02, "rev-vdW-DF2_prefactor_over_the_top_at_300_°C_per_s": "9.1e+12", "log10_rate_constant_per_s": {"rev-vdW-DF2": [8.9, 9.7, 10.2], "r²SCAN+rVV10": [8.7, 9.4, 10.0], "optB88-vdW": [9.3, 9.9, 10.4], "RPBE": [11.0, 11.4, 11.7], "range": [2.3, 2.0, 1.7], "range_without_RPBE": [0.6, 0.5, 0.4]}}, "backward": {"rev-vdW-DF2_zero_point_change_to_the_top_eV": -0.01, "rev-vdW-DF2_prefactor_over_the_top_at_300_°C_per_s": "5.5e+12", "log10_rate_constant_per_s": {"rev-vdW-DF2": [5.5, 6.8, 7.7], "r²SCAN+rVV10": [5.4, 6.7, 7.6], "optB88-vdW": [5.7, 6.9, 7.8], "RPBE": [6.5, 7.6, 8.4], "range": [1.1, 0.9, 0.8], "range_without_RPBE": [0.3, 0.2, 0.2]}}, "from_the_gas": {"about": "Of an ideal gas that is trapped at every collision, and then either leaves or takes this step, on 15 sites a nm².", "collisions_per_site_and_s_at_10_Pa": [6300.0, 5700.0, 5300.0], "log10_chance_per_collision": {"rev-vdW-DF2": [0.0, 0.0, 0.0], "r²SCAN+rVV10": [0.0, 0.0, 0.0], "optB88-vdW": [0.0, 0.0, 0.0], "RPBE": [0.0, 0.0, 0.0], "range": [0.0, 0.0, 0.0], "range_without_RPBE": [0.0, 0.0, 0.0]}}}, "in_rev-vdW-DF2": {"apart": {"MoO2F2*": "Mo to 6 Mo; F to 1 Mo (×2); O to 3 Mo; O to 2 Mo", "MoOF2*": "Mo to 6 Mo; F to 1 Mo (×2); O to 2 Mo", "O*": "O to 3 Mo"}, "along_the_path": {"before": {"eV_against_the_top_on_the_structures_mesh": -0.38, "parting_Mo1–O4_Å": 2.12, "bonded": "Mo to 6 Mo; F to 1 Mo (×2); O to 3 Mo; O to 2 Mo"}, "top": {"eV_against_the_top_on_the_structures_mesh": 0.0, "parting_Mo1–O4_Å": 2.71, "bonded": "Mo to 6 Mo; F to 1 Mo (×2); O to 2 Mo (×2)"}, "after": {"eV_against_the_top_on_the_structures_mesh": -0.43, "parting_Mo1–O4_Å": 3.71, "bonded": "Mo to 6 Mo; F to 1 Mo (×2); O to 2 Mo (×2)"}}, "at_the_top": {"bonds_to_the_slab_Å": {"Mo1–Mo(s)": [2.59, 2.63, 2.76, 3.04, 3.1, 3.16], "F2–Mo(s)": [2.15], "F3–Mo(s)": [2.2], "O4–Mo(s)": [1.95, 2.0], "O5–Mo(s)": [1.97, 2.12]}, "own_bonds_Å": {"Mo1–F2": 2.03, "Mo1–F3": 2.07, "Mo1–O5": 2.01}, "bader_charge_e": -2.31, "bader_charges_e": {"Mo1": 1.14, "F2": -0.69, "F3": -0.69, "O4": -1.02, "O5": -1.05}, "work_function_eV": {"clean": 4.45, "with_it": 4.8}, "d_band_centre_of_the_bonded_atoms_when_clean_eV": -0.19, "largest_move_of_a_slab_atom_Å": 0.17, "wavenumbers_cm-1": "131i 95 127 146 169 175 237 287 293 358 395 431 467 530 548", "structure_Å": "Mo1 0.00 0.00 0.92; F2 1.86 0.60 1.47; F3 -0.48 1.95 1.39; O4 0.53 -2.63 1.33; O5 -1.69 -0.88 1.55; Mo(s) -0.94 0.34 -1.47; Mo(s) 1.10 -1.49 -1.49; Mo(s) 2.08 0.89 -0.66; Mo(s) 0.01 2.77 -0.60; Mo(s) -2.97 -0.38 0.13; Mo(s) -1.02 -2.29 0.12; Mo(s) 1.07 -4.05 0.11"}}, "doubts": ["Some of these results are doubtful; see the notes after them."], "notes_on_the_results": {"doubts": ["On PET-MAD the molecule broke as it landed in 21 of 112 tries, so it probably also has a faster way to split than this one."]}, "run_times": ["a search for a fragment's poses with the learned potential PET-MAD (71 atoms): 1,080 s on 16 vCPUs (Intel Xeon).", "a search for a step's saddles with the learned potential PET-MAD (71 atoms): 443 s on 16 vCPUs (AMD EPYC).", "rev-vdW-DF2 search for a saddle and its ends in our DFT code, with the learned potential PET-MAD choosing the steps, 2 runs (71 atoms): 212 to 918 s each on 16 vCPUs (AMD EPYC).", "rev-vdW-DF2 relaxation of a slab in our DFT code (66 atoms): 29 s on 16 vCPUs (AMD EPYC).", "rev-vdW-DF2 single point on a slab in our DFT code, with a search for lower electronic states, 3 runs (66 to 71 atoms): 16 to 651 s each on 16 vCPUs (AMD EPYC, Intel Xeon).", "r²SCAN+rVV10 single point on a slab in our DFT code, with a search for lower electronic states, 2 runs (66 to 71 atoms): 117 to 133 s each on 16 vCPUs (AMD EPYC).", "optB88-vdW single point on a slab in our DFT code, with a search for lower electronic states, 2 runs (66 to 71 atoms): 36 to 50 s each on 16 vCPUs (AMD EPYC).", "RPBE single point on a slab in our DFT code, with a search for lower electronic states, 2 runs (66 to 71 atoms): 34 to 45 s each on 16 vCPUs (AMD EPYC).", "searches for saddles and their ends with a learned potential, and not DFT (71 atoms): 8 s on one shared H100.", "rev-vdW-DF2 force constants of an adsorbate by finite differences in our DFT code (71 atoms): 1,501 s on 16 vCPUs (Intel Xeon)."]}